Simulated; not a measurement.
{"formula": "KTlBeCl4", "space_group": "P2_1/m", "property": "refractive index and optical absorption", "method": {"name": "r²SCAN with spin–orbit coupling, by independent particles, with the shift that would give HSE06's gap without the coupling, and without excitons, local fields or phonons", "program": "dft", "known_error": "In our tests it missed 15 measured gaps of compounds of Tl, Pb or Bi by 0.4 eV on average, mostly too low, and eight refractive indices were 4% too high."}, "notes": ["Each transition is smeared by 0.1 eV, which limits how well an onset is placed.", "In our tests on five halides of Tl or Pb, HSE06's gap with the coupling was 0.4 to 1.0 eV narrower than the measured one.", "The remaining notes are on the crystal's structure and ground state.", "Without spin–orbit coupling, the gap in r²SCAN+rVV10 of a halide of Tl or Pb is typically about 10% too narrow.", "With spin–orbit coupling a gap in r²SCAN+rVV10 is usually too narrow, so it needn't be nearer the real one than the gap without."], "structure": {"cell": {"a": 6.319, "b": 6.682, "c": 8.937, "beta": 109.91}, "sites": [["K", "2e", 0.2004, 0.25, 0.0275], ["Tl", "2e", 0.3283, 0.25, 0.5932], ["Be", "2e", 0.8235, 0.25, 0.224], ["Cl", "2e", 0.5983, 0.25, 0.3382], ["Cl", "2e", 0.6689, 0.25, 0.9811], ["Cl", "4f", -0.0237, 0.5059, 0.716]], "relaxed_in": "r²SCAN+rVV10", "starting_structure": "a calculated one from the Alexandria database"}, "values": {"refractive_index_at_long_wavelengths": 1.8, "electronic_permittivity": 3.24, "refractive_index_at_589_nm": 1.84, "refractive_index_at_589_nm_by_polarisation": {"nearly perpendicular to the bc plane": 1.82, "along b": 1.84, "at 7° from c": 1.85}, "birefringence_at_long_wavelengths": 0.025, "birefringence_at_589_nm": 0.028, "abbe_number": 31, "onset_of_direct_absorption_at_1_per_μm_eV": 5.26, "onset_above_band_gap_eV": 0.01, "onset_of_direct_absorption_at_10_per_μm_eV": 5.35, "direct_absorption_at_589_nm_per_μm": 0, "efficiency_of_an_ideal_solar_cell_0.5_μm_thick_by_direct_absorption_percent": 0.0}, "ground_state": {"method": "r²SCAN+rVV10", "program": "dft", "energy_above_hull_meV_per_atom": 0, "magnetic_order": "none"}, "notes_on_the_results": {"notes": ["Every transition is moved up by 0.53 eV, which without the coupling would make the least direct gap 5.81 eV, as in HSE06. The coupling narrows r²SCAN's least direct gap by 0.55 eV, to 4.73 eV, which the shift makes 5.26 eV. It narrows r²SCAN's band gap by 0.55 eV, and the same change turns the 5.80 eV in HSE06 into 5.25 eV.", "All polarisations reach 1 per μm together, at 5.26 eV.", "Up to 12 eV, the mean ε₂, smoothed by 0.1 eV, has peaks of 4.0 at 7.2 eV and 4.5 at 10.5 eV.", "Without the coupling, by the same functional and shift, absorption would reach 1 per μm at 5.81 eV, which is 0.01 eV above its band gap of 5.80 eV; the spread between polarisations would be 0.10 eV; the index at 589 nm would be 1.82; the Abbe number would be 34.2; a film's efficiency would be 0.0%."]}, "run_times": {"this_property": ["r²SCAN single point (14 atoms, 24 k-points): 8 s on 4 vCPUs (AMD EPYC).", "r²SCAN single point (14 atoms, 120 k-points): 6 s on 16 vCPUs (AMD EPYC).", "r²SCAN single point with band energies, 3 runs (14 atoms, 24 k-points): from 7 s (bands at 57 k-points) to 9 s (bands at 87 k-points) on 16 vCPUs (AMD EPYC), summing to 23 s.", "HSE06 single point with band energies (14 atoms, 18 k-points, bands at 10 k-points): 11 s on 16 vCPUs (AMD EPYC).", "r²SCAN+SOC single point with band energies (14 atoms, 24 k-points, with a search for the band edges over many further k-points): 11 s on 16 vCPUs (AMD EPYC).", "r²SCAN+SOC single point with independent-particle optics (14 atoms, 30 k-points, 810-point k-mesh for the optics, 234 bands): 5.3 min on 16 vCPUs (AMD EPYC).", "r²SCAN single point with independent-particle optics (14 atoms, 30 k-points, 810-point k-mesh for the optics, 117 bands): 38 s on 16 vCPUs (AMD EPYC).", "r²SCAN single point with independent-particle optics (14 atoms, 54 k-points, 117 bands, k·p interpolation between the k-points): 52 s on 4 vCPUs (AMD EPYC).", "Together these used 1.9 vCPU-hours."]}}